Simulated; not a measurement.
{"formula": "Sr3MoO6", "space_group": "P2_1/c", "property": "electric field gradients and quadrupole couplings", "method": {"name": "r²SCAN", "program": "dft", "known_error": "In our tests on 74 crystals, 83 quadrupole couplings of various elements lay typically 10% from the measured ones, and within 25% four times in five, though small ones can be far off."}, "notes": ["The gradients are for atoms at rest. Vzz is the tensor's principal value of largest size. A coupling is the size of eQVzz/h, for the isotope's tabulated quadrupole moment Q (Stone, IAEA, INDC(NDS)-0833, 2021). A site's number counts its element's sites in the structure's order.", "The remaining notes are on the crystal's structure and ground state.", "The gap in r²SCAN is typically 20 to 30% too narrow, by our tests."], "caution": "Some of these results are doubtful; see the notes after them.", "values": {"sites": {"Sr1": {"Vzz_1e21_V_per_m2": -2.92, "asymmetry": 0.74, "isotope": "87Sr", "quadrupole_coupling_size_MHz": 21.5, "highest_NQR_line_MHz": 3.42}, "Sr2": {"Vzz_1e21_V_per_m2": -5.32, "asymmetry": 0.55, "isotope": "87Sr", "quadrupole_coupling_size_MHz": 39.3, "highest_NQR_line_MHz": 6.38}, "Mo": {"Vzz_1e21_V_per_m2": 2.03, "asymmetry": 0.79, "isotope": "95Mo", "quadrupole_coupling_size_MHz": 1.08, "highest_NQR_line_MHz": 0.296}, "O1": {"Vzz_1e21_V_per_m2": 0.8, "asymmetry": 0.66, "Vzz_axis": "at 16° to its shortest bond (to Mo)", "isotope": "17O", "quadrupole_coupling_size_MHz": 0.495, "highest_NQR_line_MHz": 0.139}, "O2": {"Vzz_1e21_V_per_m2": 0.97, "asymmetry": 0.98, "isotope": "17O", "quadrupole_coupling_size_MHz": 0.598, "highest_NQR_line_MHz": 0.159}, "O3": {"Vzz_1e21_V_per_m2": -1.48, "asymmetry": 0.15, "Vzz_axis": "at 84° to its shortest bond (to Mo)", "isotope": "17O", "quadrupole_coupling_size_MHz": 0.916, "highest_NQR_line_MHz": 0.273}}}, "structure": {"cell": {"a": 5.81, "b": 6.068, "c": 10.153, "beta": 124.81}, "sites": [["Sr", "2a", 0, 0, 0], ["Sr", "4e", 0.2601, 0.0533, 0.7455], ["Mo", "2d", 0.5, 0, 0.5], ["O", "4e", 0.1804, 0.0461, 0.2828], ["O", "4e", 0.2761, 0.673, 0.0453], ["O", "4e", 0.3985, 0.237, 0.0645]], "relaxed_in": "r²SCAN", "starting_structure": "a calculated one from the Alexandria database"}, "ground_state": {"method": "r²SCAN", "program": "dft", "energy_above_hull_meV_per_atom": 13, "magnetic_order": "none"}, "notes_on_the_results": {"notes": ["By Löwdin's projections, O1's p orbital along the axis of Vzz holds 1.63 electrons, and the two across it 1.65 each on average; O2's p orbital along the axis of Vzz holds 1.63 electrons, and the two across it 1.64 each on average; O3's p orbital along the axis of Vzz holds 1.67 electrons, and the two across it 1.63 each on average. These counts move charge from anions to cations, so they compare only between sites with like neighbours, and to about 0.03 electron. So small an imbalance says little about the gradient.", "Where the asymmetry is near 1, Vzz's sign and axis say little.", "The remaining notes are on the crystal's structure and ground state.", "The crystal lies 13 meV per atom above another structure of this formula, one built by analogy with a form of Sr₃WO₆, in space group P1."]}, "run_times": {"this_property": ["r²SCAN single point with electric field gradients (20 atoms, 140 k-points): 9 s on 16 vCPUs (AMD EPYC).", "r²SCAN single point (20 atoms, 140 k-points): 7 s on 16 vCPUs (AMD EPYC).", "Together these used 4.3 vCPU-minutes."]}}